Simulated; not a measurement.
{"formula": "SrBiFeTiO6", "space_group": "R3", "property": "refractive index and optical absorption", "method": {"name": "r²SCAN+U by independent particles, moved to HSE06's gap, without excitons, local fields, phonons or spin–orbit coupling", "program": "dft", "known_error": "We have no test on magnets, and in our tests on 54 other crystals with direct gaps over 1.2 eV, it missed the refractive index measured below the gap by 3% on average."}, "notes": ["In a magnet one shift for all transitions is crude, and those within an ion's own shell, which colour many such crystals, are missing. If p, d or f levels of Bi form a band edge, spin–orbit coupling mixes them, which can brighten a weak or forbidden transition, though not one that parity forbids.", "Spin–orbit coupling, which is left out, narrows the band gap by an estimated 0.08 eV, and may move the onsets by as much.", "The onsets share the error of HSE06's gap. In our tests on 44 magnetic insulators of 3d metals, HSE06 missed the measured gap, mostly an edge of absorption, by 0.7 eV on average, and was usually too wide.", "The remaining notes are on the crystal's structure and ground state.", "In our tests on oxides, the gap in r²SCAN with a U missed measured ones by 0.5 eV on average, and was about as often too wide as too narrow.", "r²SCAN+U can choose the wrong magnetic order, or give one to a crystal that really has none."], "caution": "Some of these results are doubtful; see the notes after them.", "structure": {"cell": {"a": 5.59, "c": 13.739}, "sites": [["Sr", "3a", 0, 0, 0], ["Bi", "3a", 0, 0, 0.475], ["Fe", "3a", 0, 0, 0.7575], ["Ti", "3a", 0, 0, 0.2496], ["O", "9b", 0.0209, 0.558, 0.0221], ["O", "9b", 0.1142, 0.3377, 0.8492]], "relaxed_in": "r²SCAN+U (U = 2.5 eV on Fe and 1.4 eV on Ti)", "starting_structure": "a calculated one from the Materials Project"}, "values": {"refractive_index_at_long_wavelengths": 2.29, "electronic_permittivity": 5.26, "refractive_index_at_589_nm": 2.39, "refractive_index_at_589_nm_by_polarisation": {"across c": 2.42, "along c": 2.33}, "birefringence_at_long_wavelengths": 0.07, "birefringence_at_589_nm": 0.088, "abbe_number": 17, "onset_of_direct_absorption_at_1_per_μm_eV": 3.64, "onset_above_band_gap_eV": 0.01, "onset_of_direct_absorption_at_10_per_μm_eV": 3.78, "direct_absorption_at_589_nm_per_μm": 0, "efficiency_of_an_ideal_solar_cell_0.5_μm_thick_by_direct_absorption_percent": 0.7}, "ground_state": {"method": "r²SCAN+U", "program": "dft", "energy_above_hull_meV_per_atom": 21, "magnetic_order": "antiferromagnetic"}, "notes_on_the_results": {"notes": ["Every transition is moved up by 0.88 eV, which makes the least direct gap 3.64 eV, as in HSE06. That is also its band gap, to within 0.02 eV.", "The transition across r²SCAN+U's least direct gap is weak: its Kane energy 2|p|²/m is 0.07 eV, as a mean over polarisations (0.09 across c and 0.04 along c). The first transition at that point whose mean Kane energy is 1 eV or more lies 1.91 eV higher.", "The polarisations' onsets lie close together: their spread, from where one reaches 1 per μm to where all do, is 0.02 eV.", "Up to 11 eV, the mean ε₂, smoothed, has peaks of 2.2 at 4.0 eV, 7.3 at 6.1 eV and 6.8 at 7.7 eV.", "The order of its spins splits polarisations that the given structure makes alike, so the spread of the onsets is unsure, and the birefringence may owe something to that order."]}, "run_times": {"this_property": ["HSE06 single point with band energies (20 atoms, 32 k-points, bands at 5 k-points, spin-polarised): 92 s on 16 vCPUs (AMD EPYC).", "r²SCAN+U single point with independent-particle optics (20 atoms, 200 k-points, 86 empty bands, spin-polarised): 5.5 min on one H100 GPU.", "r²SCAN+U single point with independent-particle optics (20 atoms, 200 k-points, 1 k-point for the optics, 61 empty bands, spin-polarised): 2.6 min on 16 vCPUs (AMD EPYC).", "Together these used 66 vCPU-minutes and 5.5 min of an H100."]}}